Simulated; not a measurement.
{"formula": "V2WMn3", "space_group": "P4/mmm", "property": "Bader charges", "method": {"name": "r²SCAN, with Bader's analysis of the density", "program": "our DFT code", "known_error": "In our tests on over 100 crystals, our DFT code's and VASP's mean charges of an element differed by 0.01 e in the median, and by about 0.3 e at most, in perchlorates, where our DFT code's match a calculation with all the electrons."}, "notes": ["Sites are numbered by element in the order of the structure's list, and are given only where an element's atoms differ by 0.05 e or more.", "A Bader charge is not an oxidation state: in a salt it's usually smaller, and in an alloy it also counts how the atoms share the space.", "Our own script averages the atoms' charges, and gives any maximum of the density on a bond between two like atoms of a non-metal or metalloid to those atoms.", "Electrons between the atoms, as in an electride, count as an atom's unless the density has a maximum there.", "The values leave out spin–orbit coupling.", "The remaining notes are on the crystal's structure and ground state.", "r²SCAN can give a metal moments that are too large, or that the real one lacks, and can choose the wrong order.", "r²SCAN's large moments on V made several metals' volumes over 5% too large in our tests."], "values": {"mean_charges_e": {"V": 0.63, "W": -0.14, "Mn": -0.38}, "charges_of_unlike_sites_e": {"Mn1": -0.57, "Mn2": -0.28}, "mean_basin_volumes_Å3": {"V": 11.3, "W": 16.9, "Mn": 13.5}}, "structure": {"cell": {"a": 2.959, "c": 9.135}, "sites": [["V", "2g", 0, 0, 0.3351], ["W", "1a", 0, 0, 0], ["Mn", "1d", 0.5, 0.5, 0.5], ["Mn", "2h", 0.5, 0.5, 0.1755]], "relaxed_in": "r²SCAN", "starting_structure": "a calculated one from the Alexandria database"}, "ground_state": {"method": "r²SCAN", "program": "our DFT code", "energy_above_hull_meV_per_atom": 105, "magnetic_order": "ferrimagnetic"}, "run_times": {"this_property": ["Our DFT code, r²SCAN single point with Bader charges (6 atoms, 1,152 k-points, spin-polarised): 71 s on 4 vCPUs (AMD EPYC)."]}}